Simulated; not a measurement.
{"formula": "V3Zn", "space_group": "Cmmm", "property": "plasma frequency and Fermi velocity", "method": {"name": "r²SCAN", "program": "The DFT code and BoltzTraP2 26.3.1", "known_error": "In our tests on 28 metals, its plasma frequencies missed the measured ones by 13% in the median and were mostly too high, most of all in the magnets Fe and FeSn, at 1.7 and 2.6 times the measured."}, "notes": ["BoltzTraP2 interpolated the bands from 2452 irreducible k-points. The sums over the Fermi surface are at 300 K, without spin–orbit coupling. The plasma frequency is Drude's, unscreened. All electrons are taken to have one mean free path λ, which isn't calculated. Correlations that make electrons heavier are left out.", "These are the figures of the magnetic order that is given, and can change much with that order."], "caution": "The crystal's structure or ground state is in some doubt; see the notes after the results.", "values": {"plasma_frequency_eV": 4.67, "rms_fermi_velocity_1e5_m_per_s": 3.56, "resistivity_times_mean_free_path_1e-16_ohm_m2": 8.58, "lowest_plasma_frequency_eV": 3.34, "highest_plasma_frequency_eV": 5.38, "resistivity_times_mean_free_path_along_best_axis_1e-16_ohm_m2": 6.41, "resistivity_times_mean_free_path_along_worst_axis_1e-16_ohm_m2": 17.1}, "structure": {"cell": {"a": 3.118, "b": 3.973, "c": 8.647}, "sites": [["V", "2a", 0, 0, 0], ["V", "4l", 0, 0.5, 0.2466], ["Zn", "2d", 0, 0, 0.5]], "relaxed_in": "r²SCAN", "starting_structure": "a calculated one from the Alexandria database"}, "ground_state": {"method": "r²SCAN", "program": "dft", "energy_above_hull_meV_per_atom": 8, "magnetic_order": "antiferromagnetic", "kind_of_order_is_decided_in_this_method": false}, "notes_on_the_results": {"notes": ["The plasma frequency is 5.38 eV along a, 5.02 along b and 3.34 along c, with a root mean square of 4.67. On their own k-mesh, these sums have 0.88 states per eV and atom at the Fermi level.", "The resistivity times λ is 6.41 × 10⁻¹⁶ Ω m² along a, 7.39 along b and 17.1 along c, with a harmonic mean of 8.58.", "The remaining notes are on the crystal's structure and ground state.", "The magnetic order is undecided, since the lowest states are too close to rank with confidence. DFT often gives a metal weak moments that the real one lacks, so this one's may not be real."]}, "run_times": {"this_property": ["r²SCAN single point with band energies, 9 runs (8 atoms, 2,352 k-points, spin-polarised): from 21 s (bands at 320 k-points) to 53 s (bands at 818 k-points) on 16 vCPUs (AMD EPYC), summing to 5.1 min.", "BoltzTraP2, band interpolation and Boltzmann transport, 4 runs (8 atoms, 18 bands): from 6 s (128 irreducible k-points) to 56 s (2,452 irreducible k-points) on 4 vCPUs (AMD EPYC), summing to 81 s.", "Together these used 87 vCPU-minutes."]}}